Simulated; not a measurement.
{"formula": "MnV2O4", "space_group": "Fd-3m", "property": "relaxed structure and ground state", "method": {"name": "r²SCAN+D4", "program": "dft", "in_general": "The crystal is relaxed with density functional theory in a plane-wave PAW code, using r²SCAN+D4, with spin. That is r²SCAN, a meta-GGA functional, with the D4 correction for dispersion forces. DFT starts from a learned potential's guess (PET-MAD or PET-OMat) where that lies near the starting structure, and from the starting structure too where the guess goes far. A few collinear magnetic orders are tried wherever a moment survives, and the relaxation keeps the starting symmetry unless such an order lowers it. All this is at 0 K, for perfectly ordered crystals, without zero-point energy, spin–orbit coupling or a Hubbard U. D4 adds an attraction between pairs of atoms, whose strength goes by their elements, their numbers of neighbours and their estimated charges, and a term for triples. For many elements the pairs' strength can change abruptly with the number of neighbours, which put steps of up to 40 meV per atom in the energies of their measured crystals as we scaled the cells. Such steps turned up with Be, Na, Mg, K, Ca, Cr, Mn, Fe, Co, Ni, Rb, Sr, Tc, Ru, Pd, In, Sn, Cs, Ba, Eu, Re, Os, Tl and Pb, though seldom with some of them. Smaller ones, of up to about 7 meV per atom, also turned up with some of the other elements, most often Mo and W."}, "notes": ["The dispersion term of r²SCAN+D4 can change abruptly with an atom's number of neighbours. As we scaled measured crystals' cells, this put steps of up to 36 meV per atom in the energies of some with Mn. We didn't check this crystal or its elements' references for such a step. One could make its cell and energy wrong."], "caution": "Some of these results are doubtful; see the notes after them.", "structure": {"origin_choice": 2, "cell": {"a": 8.446}, "sites": [["Mn", "8a", 0.125, 0.125, 0.125], ["V", "16d", 0.5, 0.5, 0.5], ["O", "32e", 0.2618, 0.2618, 0.2618]], "relaxed_in": "r²SCAN+D4", "starting_structure": "a measured one from the Crystallography Open Database", "before_relaxation": {"space_group": "Fd-3m", "origin_choice": 2, "cell": {"a": 8.52}, "sites": [["Mn", "8a", 0.125, 0.125, 0.125], ["V", "16d", 0.5, 0.5, 0.5], ["O", "32e", 0.2633, 0.2633, 0.2633]]}}, "values": {"volume_Å3_per_atom": 10.76, "density_g_per_cm3": 4.87, "formation_energy_eV_per_atom": -2.526, "band_gap_eV": 0.2, "least_direct_gap_eV": 0.53, "magnetic_order": "ferrimagnetic", "net_spin_moment_μB_per_formula_unit": 3.0, "largest_atomic_spin_moment_μB": 3.86}, "measured": ["Measured at an unlisted temperature: a = 8.520 Å (Comptes Rendus Hebdomadaires des Seances de l'Academie des Sciences 255, 2244, 1962; COD 9014940). The relaxed volume is 2.6% smaller. In the measured cell, the relaxed fractional coordinates put every atom within 0.03 Å of its measured place."], "notes_on_the_results": {"notes": ["Relaxed MnV₂O₄: space group Fd-3m, 14 atoms in the primitive cell, 10.76 Å³ per atom, 4.87 g/cm³", "Neighbours: Mn has 4 O at 2.00 Å [MnO₄ tetrahedron]. V has 6 O at 2.02 Å [VO₆ octahedron, angles 84 to 96°]. O has 1 Mn at 2.00 Å and 3 V at 2.02 Å. The shortest V–V distance is 2.99 Å, Mn–V 3.50 Å and Mn–Mn 3.66 Å.", "Formation energy: −2.526 eV per atom, from antiferromagnetic δ-Mn (space group Im-3m, not its usual form), bcc V (space group Im-3m) and O₂ molecules.", "Magnetism: undecided, since the states that were compared may fill their orbitals differently. The results here are for the one that ends lowest, which is ferrimagnetic, with a net moment of 3.00 μB per formula unit (μ₀M = 0.464 T). Spins are opposed in half of the V–V pairs at 2.99 Å and in 3/4 of the Mn–V pairs at 3.50 Å. The moments within atomic spheres, whose radii are about 0.4 of each atom's shortest bond and so grow with it, are Mn 3.86; V 1.51 and −1.41; O 0.05 and 0.02 μB.", "This is the lowest state found from 11 collinear starts. On the structure relaxed from parallel spins, rougher runs with fewer k-points give the states these energies in meV per Mn or V atom, by the share of pairs that are opposed: this order (half of V–V at 2.99 Å and 3/4 of Mn–V at 3.51 Å), −64; Mn opposed to V (none of V–V at 2.99 Å and all of Mn–V at 3.51 Å), −52; 7/12 of V–V at 2.99 Å and 3/8 of Mn–V at 3.51 Å, −47; parallel, 0. With each relaxed and with the full k-points, this state lies 67 meV per Mn or V atom below parallel spins. The list leaves out further states, from −29 up.", "This order drops a symmetry axis through the V ions, whose partly filled d level can then take a filling of its orbitals that parallel spins may have missed. So its difference from parallel spins may not be a coupling of the spins and isn't counted as one, and the order is in doubt.", "This order strains the crystal by up to 0.5% and shifts atoms by up to 0.02 Å, which is averaged out in the structure above. Before that averaging, Mn has 4 O (3 at 1.99 and 1 at 2.03 Å).", "Band gap (r²SCAN+D4): 0.20 eV, indirect, from L to a point near k = (0.77, 0.53, 0.15). Both edges belong to the minority spin. The least direct gap within one spin is 0.53 eV, at a point near k = (0.93, 0.48, 0.04). Here k is in the reciprocal axes of the conventional cell."], "on_the_method": {"caveats": ["This order drops a symmetry axis through the V ions, whose partly filled d level can then take a filling of its orbitals that parallel spins may have missed. So its difference from parallel spins may not be a coupling of the spins and isn't counted as one, and the order is in doubt."]}}, "run_times": {"this_calculation": ["r²SCAN+D4 single point, 7 runs (14 atoms, spin-polarised): from 6 s (5×5×5 k-mesh, light settings) to 19 s (9×9×9 k-mesh) on 4 vCPUs, summing to 73 s.", "r²SCAN+D4 single point, 3 runs (spin-polarised): from 9 s (14 atoms, 8×8×8 k-mesh) to 1.7 min (28 atoms, 256 k-points) on 16 vCPUs, summing to 2.7 min.", "r²SCAN+D4 relaxation, 3 runs (spin-polarised): from 6 s (14 atoms, 6×6×6 k-mesh, 5 steps) to 60 s (28 atoms, 64 k-points, 8 steps) on 16 vCPUs (AMD EPYC), summing to 73 s.", "r²SCAN+D4 single point, 6 runs (spin-polarised, light settings): from 12 s (14 atoms, 5×5×5 k-mesh) to 74 s (28 atoms, 64 k-points) on 4 vCPUs, summing to 3.2 min.", "r²SCAN+D4 single point (28 atoms, 64 k-points, spin-polarised, light settings): 24 s on 16 vCPUs (AMD EPYC).", "r²SCAN+D4 single point with band energies, 3 runs (14 atoms, 8×8×8 k-mesh, spin-polarised): from 9 s (bands at 49 k-points) to 14 s (bands at 102 k-points) on 16 vCPUs (AMD EPYC), summing to 33 s.", "Together these used 95 vCPU-minutes."]}}